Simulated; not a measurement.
{"formula": "Ce2U3O10", "space_group": "P-1", "property": "magnetic ground state among collinear orders", "method": {"name": "r²SCAN+U (U = 1 eV on Ce and 1 eV on uranium)", "program": "dft", "known_error": "On oxides and halides of Ce and uranium we have tested it on only two measured magnets, which are too few to give its error."}, "notes": ["The moments are spins alone, and a site's is that within a sphere whose radius is about 0.4 of its atom's shortest bond.", "A label such as U1 counts that element's sites, in the structure's order.", "The values with spin–orbit coupling rest on a further run, with no atom moved and the spins started along c. All the others leave it out. A small change in an actinide's spin doesn't show that the coupling matters little.", "The polarisation is averaged over about 0.1 eV.", "The moments on uranium are the spins alone, without the orbital moment, which opposes the spin and is usually as large or larger. The real moments on uranium, and their order, may be quite different, or they may vanish."], "caution": "Some of these results are doubtful; see the notes after them.", "values": {"magnetic_order": "ferromagnetic", "kind_of_order_is_decided_in_this_method": true, "net_moment_μB_per_formula_unit": 6.0, "magnetisation_T": 0.34, "site_moments_μB": {"Ce": 0.55, "U1": 1.05, "U2": 1.6, "O3": -0.03, "O4": -0.05, "O1": -0.05, "O5": -0.03}, "spin_polarisation_at_fermi_level_percent": 100, "whole_band_gap_of_the_insulating_spin_eV": 3.67, "with_spin_orbit": {"sizes_of_spin_moments_μB": {"Ce": 0.54, "U": {"from": 0.96, "to": 1.47}}, "net_spin_moment_μB_per_formula_unit": 5.64}, "without_it_on_the_same_k_points": {"sizes_of_spin_moments_μB": {"Ce": 0.55, "U": {"from": 1.05, "to": 1.6}}, "net_spin_moment_μB_per_formula_unit": 6.0}, "list_of_orders_from_another_structure_or_filling": [{"order": "parallel spins", "energy_meV_per_magnetic_atom": 0}, {"order": "spins opposed in 1/3 of the U–U pairs at 3.86 Å and half at 5.46 Å", "energy_meV_per_magnetic_atom": 10.7}, {"order": "spins opposed in 1/3 of the U–U pairs at 3.86 Å and 2/3 at 5.46 Å", "energy_meV_per_magnetic_atom": 11.3}, {"order": "spins opposed in 5/9 of the U–U pairs at 3.86 Å and all at 5.46 Å", "energy_meV_per_magnetic_atom": 11.4}]}, "structure": {"cell": {"a": 5.471, "b": 6.682, "c": 6.7, "alpha": 80, "beta": 66.28, "gamma": 65.87}, "sites": [["Ce", "2i", 0.1964, 0.4012, 0.2012], ["U", "1a", 0, 0, 0], ["U", "2i", 0.4018, 0.8004, 0.3977], ["O", "2i", 0.0259, 0.0925, 0.2926], ["O", "2i", 0.168, 0.2921, 0.8926], ["O", "2i", 0.2569, 0.5105, 0.4904], ["O", "2i", 0.329, 0.7158, 0.0856], ["O", "2i", 0.4668, 0.9085, 0.6957]], "relaxed_in": "r²SCAN+U (U = 1 eV on Ce and 1 eV on uranium)", "starting_structure": "a calculated one from the Alexandria database"}, "ground_state": {"method": "r²SCAN+U", "program": "dft", "energy_above_hull_meV_per_atom": 6}, "notes_on_the_results": {"notes": ["By their coarse meshes of k-points, the list's energies can be several meV off.", "The runs in the list of orders had another structure, spin state or filling of the orbitals than the ground state, so their energies don't measure the coupling of its spins.", "The crystal's relaxation began in space group C2/m with 15 atoms in the primitive cell, and didn't keep that symmetry.", "This is the lowest state found from 27 collinear starts. The list's distances and energies, per Ce or U atom, are from rougher runs with fewer k-points, on the structure to which parallel spins first relaxed. With the two compared states relaxed and with the full k-points, the best other state (spins opposed in 5/9 of the pairs at 3.86 Å and all at 5.46 Å) lies 14.9 meV per Ce or U atom higher. The list leaves out further states, from +12.9 up.", "Parallel spins gain 25 meV per Ce or U atom by a distortion that changes the crystal's symmetry, to which an opposed order led, and the comparison allows for that. Much of that gain may come from another filling of the f orbitals, and not from the atoms' moves.", "The electrons with a U may settle in several states, and this is the lowest that a search found in this cell. The orbitals with a U have less symmetry than the starting structure, and the atoms were free to follow. An order of f orbitals can distort a crystal far more here than it really does. The moment on Ce is the spin alone, without the orbital moment, which opposes the spin and is usually larger.", "The ground state's Fermi level lies about 0.1 eV below a gap of about 0.4 eV, with 1 hole between them for every 15 atoms. It is a half-metal, with its gap in the minority spin.", "The crystal comes out as a metal with its U, which suits insulators: a U favours moments, and an order of charges or orbitals that would open a gap can be missed."]}}